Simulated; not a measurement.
{"pair": "Ni–Hg", "atomic_numbers": [28, 80], "series": ["Short-range repulsion between Ni and another atom", "Short-range repulsion between Hg and another atom"], "about": "The energy of two neutral atoms as they're pushed together, over that of the separate atoms in the same method. It sets how an ion scatters and slows in plasma etching, sputtering and implantation. Each value is that of the lowest electronic state found with the nuclei at rest. A real collision can be too fast to stay in that state, and can eject electrons, and in a solid the neighbours change the last few eV.", "method": "All-electron calculations in PySCF, spin-unrestricted, with scalar relativity (spin-free X2C), Gaussian nuclei, density fitting and no spin–orbit coupling. The basis is Dyall's uncontracted all-electron triple-zeta one, to which we added even-tempered diffuse functions, and d and f functions in its gaps. It has no counterpoise correction. Of the functionals, r²SCAN is the main one, and only ωB97M-V has a term for dispersion.", "search": "At each distance r²SCAN searched the spins and the numbers of filled σ, π, δ and φ orbitals, in the like double-zeta basis, with real orbitals and the symmetry C2v. It moved one electron at a time, tried the neighbouring distances' configurations and orbitals, and tried opposite spins on the two atoms. The other methods ranked up to twelve of its configurations within 2 eV of its lowest, in that basis. Its own lowest few and each of theirs were then run in the triple-zeta basis, where each method gives its lowest. They all start from r²SCAN's orbitals, so they can miss a state that it puts higher or lacks, as where Hartree–Fock would part the two spins further, or slide into another of the same symmetry. No solution's stability was tested, so one may be a saddle point, and too high. For each free atom, up to eight within 2 eV were run in every method. A d-block atom was also run from every high-spin filling of its s and d orbitals, and of their hybrids. Under about 100 eV, Hartree–Fock then made a like search of its own for the pair, and gives the lower of its two results. MP2 and CCSD(T) weren't run on that search's states.", "correlated_methods": "CCSD(T) is unrestricted MP2 in the triple-zeta basis, plus the difference between CCSD(T) and MP2 in the double-zeta one, without its highest empty orbitals. For the pair it's the lowest over the configurations that are lowest in r²SCAN, ωB97M-V or MP2. A run with an amplitude over 0.6 has broken down, and isn't counted, for the pair or for an atom. CCSD(T) also needs the same Hartree–Fock determinant in both bases. So under 100 eV it isn't given where a jump in the difference between their MP2 correlation energies suggests otherwise, as at about 0.2% of points. MP2 and CCSD(T) correlate the outer 22 of the 108 electrons, and are given only at distances where a gap still lies between those and the rest. In MP2 tests of four heavy pairs that freeze shallow shells, that raised the repulsion by up to 4% at 20 to 110 eV, and by up to 16% at a few eV.", "formulas": "ZBL, Kr–C and Molière aren't calculations of this pair. They're the general screened Coulomb formulas that simulators of sputtering and implantation use, with the last two on Firsov's screening length, as in SDTrimSP's manual (Mutzke et al., report IPP 2019-02).", "numerical_checks": "A sample of 89 pairs was searched again, about twice as widely. Atoms with open d shells are the hardest to search, and there is one such atom in 39 of those pairs, and two in 14. Of the sample's 1845 distances, the second search was over 0.05 eV lower at 5 (at worst by 0.08 eV, for Mg–La at 2.2 Å, or 4% of its energy of 2.11 eV), and the first at 4 (at worst by 0.12 eV, for Br–Zr at 2 Å, or 7.1% of its energy of -1.67 eV). At 24 test geometries of 12 pairs, a much finer grid, exact integrals on the same density, and dropping fewer nearly dependent functions each moved r²SCAN's repulsion by at most 0.004 eV, and at most 0.7%.", "lab_check": "This sort of pair hasn't been checked against measurements, which we have only for pairs of noble gases. Pairs of noble gases missed our check against 26 curves of 14 pairs, which were fitted to the scattering of fast beams between 1954 and 1974, and mostly come from one review (Leonas, Sov. Phys. Usp. 15, 266 (1973)). At the middles of those curves, from 0.4 to 78 eV, r²SCAN's closest approach is off by a mean 5.4% (the mark was 5%, the signed mean is +3.7% and the worst 13%), CCSD(T)'s by 5.4% and the ZBL formula's by 9.7%. In its changes between pairs, of a mean 0.61 Å, r²SCAN is off by 21% (the mark was a third), with the right sign in 219 of the 222 over 0.1 Å.", "doubts": ["Some of these results are doubtful; see the notes after them."], "free_atoms_in_r²SCAN": {"Ni": {"spin": 2, "highest_filled_level_eV": -5.01}, "Hg": {"spin": 0, "highest_filled_level_eV": -7.01}}, "energies_eV": [{"distance_Å": 0.35, "r²SCAN": 7897.6, "LDA": 7879.8, "PBE0": 7892.3, "ωB97M-V": 7896.6, "Hartree–Fock": 7899.1, "ZBL": 8667.6, "Kr–C": 7873.1, "Molière": 8909.1}, {"distance_Å": 0.4, "r²SCAN": 5378.4, "LDA": 5364.3, "PBE0": 5374.5, "ωB97M-V": 5378.0, "Hartree–Fock": 5379.4, "ZBL": 5981.8, "Kr–C": 5388.6, "Molière": 6377.2}, {"distance_Å": 0.45, "r²SCAN": 3793.0, "LDA": 3781.0, "PBE0": 3789.9, "ωB97M-V": 3792.8, "Hartree–Fock": 3794.9, "ZBL": 4244.7, "Kr–C": 3787.3, "Molière": 4662.5}, {"distance_Å": 0.5, "r²SCAN": 2734.3, "LDA": 2724.1, "PBE0": 2732.1, "ωB97M-V": 2734.6, "Hartree–Fock": 2737.5, "ZBL": 3080.7, "Kr–C": 2720.9, "Molière": 3462.3}, {"distance_Å": 0.6, "r²SCAN": 1448.1, "LDA": 1441.0, "PBE0": 1446.8, "ωB97M-V": 1448.7, "Hartree–Fock": 1450.5, "ZBL": 1710.2, "Kr–C": 1479.9, "Molière": 1973.4}, {"distance_Å": 0.7, "r²SCAN": 797.0, "LDA": 791.9, "PBE0": 796.3, "ωB97M-V": 797.6, "Hartree–Fock": 799.3, "ZBL": 1000.7, "Kr–C": 848.8, "Molière": 1159.8}, {"distance_Å": 0.8, "r²SCAN": 464.4, "LDA": 460.3, "PBE0": 464.1, "ωB97M-V": 465.0, "Hartree–Fock": 467.6, "MP2": 465.0, "CCSD(T)": 465.3, "ZBL": 609.0, "Kr–C": 505.9, "Molière": 696.4}, {"distance_Å": 0.9, "r²SCAN": 283.7, "LDA": 280.3, "PBE0": 283.8, "ωB97M-V": 284.5, "Hartree–Fock": 288.0, "MP2": 284.2, "CCSD(T)": 285.0, "ZBL": 382.2, "Kr–C": 310.1, "Molière": 424.9}, {"distance_Å": 1.0, "r²SCAN": 178.4, "LDA": 175.4, "PBE0": 178.7, "ωB97M-V": 179.3, "Hartree–Fock": 183.4, "MP2": 179.0, "CCSD(T)": 179.9, "ZBL": 246.2, "Kr–C": 194.0, "Molière": 262.5}, {"distance_Å": 1.1, "r²SCAN": 114.1, "LDA": 111.5, "PBE0": 114.6, "ωB97M-V": 115.2, "Hartree–Fock": 119.5, "MP2": 114.5, "CCSD(T)": 115.6, "ZBL": 162.2, "Kr–C": 123.2, "Molière": 163.9}, {"distance_Å": 1.2, "r²SCAN": 73.42, "LDA": 70.86, "PBE0": 74.16, "ωB97M-V": 74.66, "Hartree–Fock": 79.44, "MP2": 73.72, "CCSD(T)": 74.76, "ZBL": 109.0, "Kr–C": 79.22, "Molière": 103.1}, {"distance_Å": 1.3, "r²SCAN": 47.0, "LDA": 44.69, "PBE0": 47.82, "ωB97M-V": 48.3, "Hartree–Fock": 53.45, "MP2": 47.21, "CCSD(T)": 48.23, "ZBL": 74.63, "Kr–C": 51.4, "Molière": 65.34}, {"distance_Å": 1.4, "r²SCAN": 29.97, "LDA": 27.85, "PBE0": 30.8, "ωB97M-V": 31.22, "Hartree–Fock": 35.78, "MP2": 30.0, "CCSD(T)": 31.11, "ZBL": 51.95, "Kr–C": 33.6, "Molière": 41.65}, {"distance_Å": 1.5, "r²SCAN": 18.99, "LDA": 17.02, "PBE0": 19.79, "ωB97M-V": 20.13, "Hartree–Fock": 24.21, "MP2": 18.87, "CCSD(T)": 20.08, "ZBL": 36.71, "Kr–C": 22.09, "Molière": 26.69}, {"distance_Å": 1.6, "r²SCAN": 11.9, "LDA": 10.07, "PBE0": 12.59, "ωB97M-V": 12.92, "Hartree–Fock": 16.62, "MP2": 11.97, "CCSD(T)": 13.04, "ZBL": 26.31, "Kr–C": 14.6, "Molière": 17.18}, {"distance_Å": 1.8, "r²SCAN": 4.425, "LDA": 2.863, "PBE0": 4.915, "ωB97M-V": 5.204, "Hartree–Fock": 8.177, "MP2": 4.75, "CCSD(T)": 5.173, "ZBL": 14.0, "Kr–C": 6.457, "Molière": 7.197}, {"distance_Å": 2.0, "r²SCAN": 1.198, "LDA": 0.534, "PBE0": 1.489, "ωB97M-V": 1.712, "Hartree–Fock": 4.105, "MP2": 1.326, "CCSD(T)": 1.768, "ZBL": 7.745, "Kr–C": 2.893, "Molière": 3.053}, {"distance_Å": 2.2, "r²SCAN": -0.082, "LDA": -0.769, "PBE0": 0.117, "ωB97M-V": 0.295, "Hartree–Fock": 2.156, "MP2": -1.18, "CCSD(T)": 0.41, "ZBL": 4.416, "Kr–C": 1.31, "Molière": 1.308}, {"distance_Å": 2.4, "r²SCAN": -0.461, "LDA": -0.926, "PBE0": -0.339, "ωB97M-V": -0.192, "Hartree–Fock": 1.211, "MP2": -0.349, "CCSD(T)": -0.032, "ZBL": 2.576, "Kr–C": 0.598, "Molière": 0.565}], "closest_approach": {"about": "The turning point of a head-on collision with that energy in the centre-of-mass frame, by interpolating each method's energies.", "values": [{"energy_eV": 1, "distance_Å": {"r²SCAN": 2.021, "LDA": 1.948, "PBE0": 2.051, "ωB97M-V": 2.076, "MP2": 2.019, "CCSD(T)": 2.089, "ZBL": 2.766, "Kr–C": 2.269, "Molière": 2.264}, "formulas'_errors_in_%_of_r²SCAN's_distance": {"ZBL": 36.9, "Kr–C": 12.3, "Molière": 12.0}, "of_the_methods_but_Hartree–Fock": {"spread_in_%_of_r²SCAN's_distance": 7.0, "against_ZBL": "all stop the atoms closer together"}}, {"energy_eV": 3, "distance_Å": {"r²SCAN": 1.868, "LDA": 1.793, "PBE0": 1.89, "ωB97M-V": 1.905, "Hartree–Fock": 2.095, "MP2": 1.891, "CCSD(T)": 1.907, "ZBL": 2.343, "Kr–C": 1.991, "Molière": 2.004}, "formulas'_errors_in_%_of_r²SCAN's_distance": {"ZBL": 25.4, "Kr–C": 6.6, "Molière": 7.3}, "of_the_methods_but_Hartree–Fock": {"spread_in_%_of_r²SCAN's_distance": 6.1, "against_ZBL": "all stop the atoms closer together"}}, {"energy_eV": 10, "distance_Å": {"r²SCAN": 1.637, "LDA": 1.601, "PBE0": 1.65, "ωB97M-V": 1.658, "Hartree–Fock": 1.742, "MP2": 1.64, "CCSD(T)": 1.659, "ZBL": 1.912, "Kr–C": 1.692, "Molière": 1.724}, "formulas'_errors_in_%_of_r²SCAN's_distance": {"ZBL": 16.8, "Kr–C": 3.4, "Molière": 5.3}, "of_the_methods_but_Hartree–Fock": {"spread_in_%_of_r²SCAN's_distance": 3.5, "against_ZBL": "all stop the atoms closer together"}}, {"energy_eV": 30, "distance_Å": {"r²SCAN": 1.4, "LDA": 1.384, "PBE0": 1.406, "ωB97M-V": 1.409, "Hartree–Fock": 1.445, "MP2": 1.4, "CCSD(T)": 1.408, "ZBL": 1.56, "Kr–C": 1.427, "Molière": 1.474}, "formulas'_errors_in_%_of_r²SCAN's_distance": {"ZBL": 11.5, "Kr–C": 1.9, "Molière": 5.3}, "of_the_methods_but_Hartree–Fock": {"spread_in_%_of_r²SCAN's_distance": 1.8, "against_ZBL": "all stop the atoms closer together"}}, {"energy_eV": 100, "distance_Å": {"r²SCAN": 1.13, "LDA": 1.124, "PBE0": 1.131, "ωB97M-V": 1.133, "Hartree–Fock": 1.143, "MP2": 1.131, "CCSD(T)": 1.133, "ZBL": 1.222, "Kr–C": 1.147, "Molière": 1.207}, "formulas'_errors_in_%_of_r²SCAN's_distance": {"ZBL": 8.2, "Kr–C": 1.5, "Molière": 6.8}, "of_the_methods_but_Hartree–Fock": {"spread_in_%_of_r²SCAN's_distance": 0.8, "against_ZBL": "all stop the atoms closer together"}}, {"energy_eV": 300, "distance_Å": {"r²SCAN": 0.888, "LDA": 0.886, "PBE0": 0.888, "ωB97M-V": 0.889, "Hartree–Fock": 0.891, "MP2": 0.889, "CCSD(T)": 0.889, "ZBL": 0.954, "Kr–C": 0.907, "Molière": 0.972}, "formulas'_errors_in_%_of_r²SCAN's_distance": {"ZBL": 7.4, "Kr–C": 2.1, "Molière": 9.4}, "of_the_methods_but_Hartree–Fock": {"spread_in_%_of_r²SCAN's_distance": 0.4, "against_ZBL": "all stop the atoms closer together"}}, {"energy_eV": 1000, "distance_Å": {"r²SCAN": 0.661, "LDA": 0.66, "PBE0": 0.661, "ωB97M-V": 0.661, "Hartree–Fock": 0.661, "ZBL": 0.7, "Kr–C": 0.67, "Molière": 0.729}, "formulas'_errors_in_%_of_r²SCAN's_distance": {"ZBL": 5.9, "Kr–C": 1.3, "Molière": 10.2}, "of_the_methods_but_Hartree–Fock": {"spread_in_%_of_r²SCAN's_distance": 0.2, "against_ZBL": "all stop the atoms closer together"}}, {"energy_eV": 3000, "distance_Å": {"r²SCAN": 0.4857, "LDA": 0.4852, "PBE0": 0.4856, "ωB97M-V": 0.4858, "Hartree–Fock": 0.4859, "ZBL": 0.504, "Kr–C": 0.4849, "Molière": 0.525}, "formulas'_errors_in_%_of_r²SCAN's_distance": {"ZBL": 3.8, "Kr–C": -0.2, "Molière": 8.1}, "of_the_methods_but_Hartree–Fock": {"spread_in_%_of_r²SCAN's_distance": 0.1, "against_ZBL": "all stop the atoms closer together"}}]}, "momentum_transfer_cross_section": {"about": "The classical scattering integral of 1 − cos θ over the impact area, at that energy in the centre-of-mass frame, by our own quadrature. A calculated curve counts only where it's positive, so the pair's attraction is left out. The nuclear stopping is the energy that the moving atom loses to one at rest, integrated over the impact area, and so is that area times half its loss in a head-on collision. It's for the elements' mean masses, and leaves out electronic stopping.", "values": [{"energy_eV": 100, "area_Å²": {"r²SCAN": 4.6, "LDA": 4.55, "PBE0": 4.62, "ωB97M-V": 4.63, "MP2": 4.61, "CCSD(T)": 4.63, "ZBL": 5.43, "Kr–C": 4.72, "Molière": 5.15}, "formulas'_errors_in_%_of_r²SCAN's_area": {"ZBL": 17.9, "Kr–C": 2.5, "Molière": 11.9}, "nuclear_stopping": {"Ni on Hg": {"energy_in_the_laboratory_eV": 129, "eV_Å²": {"r²SCAN": 208.0, "ZBL": 246.0}}, "Hg on Ni": {"energy_in_the_laboratory_eV": 442, "eV_Å²": {"r²SCAN": 712.0, "ZBL": 839.0}}}}, {"energy_eV": 300, "area_Å²": {"r²SCAN": 2.93, "LDA": 2.92, "PBE0": 2.93, "ωB97M-V": 2.94, "MP2": 2.94, "CCSD(T)": 2.94, "ZBL": 3.38, "Kr–C": 3.03, "Molière": 3.43}, "formulas'_errors_in_%_of_r²SCAN's_area": {"ZBL": 15.1, "Kr–C": 3.4, "Molière": 17.1}, "nuclear_stopping": {"Ni on Hg": {"energy_in_the_laboratory_eV": 388, "eV_Å²": {"r²SCAN": 398.0, "ZBL": 458.0}}, "Hg on Ni": {"energy_in_the_laboratory_eV": 1325, "eV_Å²": {"r²SCAN": 1360.0, "ZBL": 1570.0}}}}, {"energy_eV": 1000, "area_Å²": {"r²SCAN": 1.65, "LDA": 1.65, "PBE0": 1.65, "ωB97M-V": 1.65, "ZBL": 1.88, "Kr–C": 1.71, "Molière": 2.01}, "formulas'_errors_in_%_of_r²SCAN's_area": {"ZBL": 13.6, "Kr–C": 3.8, "Molière": 21.9}, "nuclear_stopping": {"Ni on Hg": {"energy_in_the_laboratory_eV": 1293, "eV_Å²": {"r²SCAN": 748.0, "ZBL": 850.0}}, "Hg on Ni": {"energy_in_the_laboratory_eV": 4418, "eV_Å²": {"r²SCAN": 2560.0, "ZBL": 2900.0}}}}, {"energy_eV": 3000, "area_Å²": {"r²SCAN": 0.926, "LDA": 0.924, "PBE0": 0.926, "ωB97M-V": 0.926, "ZBL": 1.01, "Kr–C": 0.934, "Molière": 1.11}, "formulas'_errors_in_%_of_r²SCAN's_area": {"ZBL": 9.4, "Kr–C": 0.8, "Molière": 19.4}, "nuclear_stopping": {"Ni on Hg": {"energy_in_the_laboratory_eV": 3878, "eV_Å²": {"r²SCAN": 1260.0, "ZBL": 1380.0}}, "Hg on Ni": {"energy_in_the_laboratory_eV": 13253, "eV_Å²": {"r²SCAN": 4300.0, "ZBL": 4700.0}}}}]}, "electronic_states": {"about": "In r²SCAN. The screening is the energy as a share of the bare nuclei's repulsion. The spin is the excess of electrons with one spin over those with the other, or 2S. Where S² is well over S(S + 1), the determinant mixes several spin states, and its spin needn't be the true ground state's. Other methods' spins are given where their lowest configuration's differs. A dipole is positive if the second atom's end is. The next configuration's energy is over the lowest's, and is given only where one that was run lies within 1 eV. It has to differ in its numbers of σ, π, δ or φ electrons, or of doubly filled orbitals.", "values": [{"distance_Å": 0.35, "screening": 0.0857, "electrons": "38 σ, 46 π, 20 δ, 4 φ", "spin": 2, "S²": 2.01, "highest_filled_level_eV": -2.68, "dipole_D": -3.94, "next_configuration_eV": 0.23, "starts_tried": 17}, {"distance_Å": 0.4, "screening": 0.0667, "electrons": "39 σ, 45 π, 20 δ, 4 φ", "spin": 2, "S²": 2.01, "highest_filled_level_eV": -2.87, "dipole_D": -1.78, "next_configuration_eV": 0.4, "starts_tried": 17}, {"distance_Å": 0.45, "screening": 0.0529, "electrons": "40 σ, 44 π, 20 δ, 4 φ", "spin": 0, "S²": 0.0, "highest_filled_level_eV": -3.29, "dipole_D": 0.42, "spin_in_other_methods": {"Hartree–Fock": 2}, "next_configuration_eV": 0.19, "starts_tried": 13}, {"distance_Å": 0.5, "screening": 0.0424, "electrons": "40 σ, 44 π, 20 δ, 4 φ", "spin": 0, "S²": 0.0, "highest_filled_level_eV": -4.82, "dipole_D": 1.73, "starts_tried": 8}, {"distance_Å": 0.6, "screening": 0.0269, "electrons": "40 σ, 44 π, 20 δ, 4 φ", "spin": 0, "S²": 0.0, "highest_filled_level_eV": -5.36, "dipole_D": 2.68, "starts_tried": 7}, {"distance_Å": 0.7, "screening": 0.0173, "electrons": "40 σ, 44 π, 20 δ, 4 φ", "spin": 0, "S²": 0.0, "highest_filled_level_eV": -5.01, "dipole_D": 3.09, "starts_tried": 7}, {"distance_Å": 0.8, "screening": 0.0115, "electrons": "40 σ, 44 π, 20 δ, 4 φ", "spin": 0, "S²": 0.0, "highest_filled_level_eV": -4.75, "dipole_D": 3.58, "next_configuration_eV": 0.69, "starts_tried": 7}, {"distance_Å": 0.9, "screening": 0.00792, "electrons": "39 σ, 45 π, 20 δ, 4 φ", "spin": 2, "S²": 2.01, "highest_filled_level_eV": -4.45, "dipole_D": 0.94, "spin_in_other_methods": {"LDA": 0, "ωB97M-V": 0, "MP2": 0, "CCSD(T)": 0}, "next_configuration_eV": 0.19, "starts_tried": 18}, {"distance_Å": 1.0, "screening": 0.00553, "electrons": "39 σ, 45 π, 20 δ, 4 φ", "spin": 2, "S²": 2.01, "highest_filled_level_eV": -4.67, "dipole_D": 1.16, "next_configuration_eV": 0.61, "starts_tried": 17}, {"distance_Å": 1.1, "screening": 0.00389, "electrons": "39 σ, 45 π, 20 δ, 4 φ", "spin": 2, "S²": 2.04, "highest_filled_level_eV": -4.53, "dipole_D": 0.73, "next_configuration_eV": 0.36, "starts_tried": 18}, {"distance_Å": 1.2, "screening": 0.00273, "electrons": "40 σ, 44 π, 20 δ, 4 φ", "spin": 0, "S²": 0.0, "highest_filled_level_eV": -4.19, "dipole_D": 1.96, "spin_in_other_methods": {"Hartree–Fock": 2}, "next_configuration_eV": 0.31, "starts_tried": 16}, {"distance_Å": 1.3, "screening": 0.00189, "electrons": "40 σ, 44 π, 20 δ, 4 φ", "spin": 0, "S²": 0.0, "highest_filled_level_eV": -4.22, "dipole_D": 0.76, "next_configuration_eV": 0.9, "starts_tried": 14}, {"distance_Å": 1.4, "screening": 0.0013, "electrons": "40 σ, 44 π, 20 δ, 4 φ", "spin": 0, "S²": 0.0, "highest_filled_level_eV": -4.2, "dipole_D": 0.09, "starts_tried": 15}, {"distance_Å": 1.5, "screening": 0.000883, "electrons": "40 σ, 44 π, 20 δ, 4 φ", "spin": 0, "S²": 0.0, "highest_filled_level_eV": -4.14, "dipole_D": -0.2, "next_configuration_eV": 0.76, "starts_tried": 14}, {"distance_Å": 1.6, "screening": 0.00059, "electrons": "40 σ, 44 π, 20 δ, 4 φ", "spin": 0, "S²": 0.14, "highest_filled_level_eV": -4.01, "dipole_D": -0.13, "spin_in_other_methods": {"Hartree–Fock": 2}, "next_configuration_eV": 0.53, "starts_tried": 16}, {"distance_Å": 1.8, "screening": 0.000247, "electrons": "40 σ, 44 π, 20 δ, 4 φ", "spin": 0, "S²": 0.53, "highest_filled_level_eV": -3.77, "dipole_D": 0.44, "spin_in_other_methods": {"Hartree–Fock": 2, "MP2": 2}, "next_configuration_eV": 0.14, "starts_tried": 19}, {"distance_Å": 2.0, "screening": 7.43e-05, "electrons": "41 σ, 44 π, 19 δ, 4 φ", "spin": 2, "S²": 2.02, "highest_filled_level_eV": -4.41, "dipole_D": 0.53, "next_configuration_eV": 0.11, "starts_tried": 20}, {"distance_Å": 2.2, "screening": -5.61e-06, "electrons": "41 σ, 44 π, 19 δ, 4 φ", "spin": 2, "S²": 2.02, "highest_filled_level_eV": -4.31, "dipole_D": 0.59, "spin_in_other_methods": {"LDA": 0, "MP2": 0}, "next_configuration_eV": 0.14, "starts_tried": 20}, {"distance_Å": 2.4, "screening": -3.43e-05, "electrons": "41 σ, 44 π, 19 δ, 4 φ", "spin": 2, "S²": 2.01, "highest_filled_level_eV": -4.17, "dipole_D": 0.71, "next_configuration_eV": 0.13, "starts_tried": 21}]}, "convergence_with_the_basis": [{"distance_Å": 0.5, "r²SCAN_eV": {"double_zeta": 2781.3, "triple_zeta": 2734.3, "quadruple_zeta": 2730.1}, "triple_over_quadruple_in_%": 0.2}, {"distance_Å": 0.9, "r²SCAN_eV": {"double_zeta": 289.4, "triple_zeta": 283.7, "quadruple_zeta": 282.7}, "triple_over_quadruple_in_%": 0.4}, {"distance_Å": 1.4, "r²SCAN_eV": {"double_zeta": 30.52, "triple_zeta": 29.97, "quadruple_zeta": 29.88}, "triple_over_quadruple_in_%": 0.3}, {"distance_Å": 1.8, "r²SCAN_eV": {"double_zeta": 4.553, "triple_zeta": 4.425, "quadruple_zeta": 4.408}, "triple_over_quadruple_in_%": 0.4}], "against_VASP": {"about": "How close VASP's PAW files can come. These are other runs than those above: r²SCAN without spin and with Fermi smearing of 0.3 eV, for the pair and its atoms, so that both codes treat spin and occupations alike. The values are free energies. VASP had its PBE-made files, a cubic box of 11 Å and the stated cutoff. Its error is against PySCF with all electrons, and includes those of its frozen cores, its overlapping spheres, its cutoff and its box, and that of PySCF's basis. The box's reached 3.5% in tests with Cs, at 3 eV. VASP's error is given as a percentage only where the all-electron repulsion is over 3 eV. A null is a run that didn't converge or finish, as VASP's may not where its spheres overlap far.", "values": [{"distance_Å": 1.0, "all_electrons_eV": 177.8, "VASP_eV": {"Ni and Hg at 400 eV": 125.2, "Ni_pv and Hg at 400 eV": 193.3, "Ni_sv_GW and Hg_sv_GW at 900 eV": 211.5}, "error_in_%": {"Ni and Hg at 400 eV": -29.6, "Ni_pv and Hg at 400 eV": 8.7, "Ni_sv_GW and Hg_sv_GW at 900 eV": 18.9}}, {"distance_Å": 1.1, "all_electrons_eV": 113.6, "VASP_eV": {"Ni and Hg at 400 eV": 82.67, "Ni_pv and Hg at 400 eV": 120.1, "Ni_sv_GW and Hg_sv_GW at 900 eV": 127.5}, "error_in_%": {"Ni and Hg at 400 eV": -27.2, "Ni_pv and Hg at 400 eV": 5.8, "Ni_sv_GW and Hg_sv_GW at 900 eV": 12.3}}, {"distance_Å": 1.2, "all_electrons_eV": 72.87, "VASP_eV": {"Ni and Hg at 400 eV": 55.46, "Ni_pv and Hg at 400 eV": 75.24, "Ni_sv_GW and Hg_sv_GW at 900 eV": 78.23}, "error_in_%": {"Ni and Hg at 400 eV": -23.9, "Ni_pv and Hg at 400 eV": 3.3, "Ni_sv_GW and Hg_sv_GW at 900 eV": 7.3}}, {"distance_Å": 1.3, "all_electrons_eV": 46.58, "VASP_eV": {"Ni and Hg at 400 eV": 37.54, "Ni_pv and Hg at 400 eV": 47.66, "Ni_sv_GW and Hg_sv_GW at 900 eV": 48.5}, "error_in_%": {"Ni and Hg at 400 eV": -19.4, "Ni_pv and Hg at 400 eV": 2.3, "Ni_sv_GW and Hg_sv_GW at 900 eV": 4.1}}, {"distance_Å": 1.4, "all_electrons_eV": 29.59, "VASP_eV": {"Ni and Hg at 400 eV": 25.34, "Ni_pv and Hg at 400 eV": 30.43, "Ni_sv_GW and Hg_sv_GW at 900 eV": 30.26}, "error_in_%": {"Ni and Hg at 400 eV": -14.4, "Ni_pv and Hg at 400 eV": 2.9, "Ni_sv_GW and Hg_sv_GW at 900 eV": 2.3}}, {"distance_Å": 1.5, "all_electrons_eV": 18.59, "VASP_eV": {"Ni and Hg at 400 eV": 16.84, "Ni_pv and Hg at 400 eV": 19.41, "Ni_sv_GW and Hg_sv_GW at 900 eV": 18.89}, "error_in_%": {"Ni and Hg at 400 eV": -9.4, "Ni_pv and Hg at 400 eV": 4.4, "Ni_sv_GW and Hg_sv_GW at 900 eV": 1.6}}, {"distance_Å": 1.6, "all_electrons_eV": 11.46, "VASP_eV": {"Ni and Hg at 400 eV": 10.92, "Ni_pv and Hg at 400 eV": 12.19, "Ni_sv_GW and Hg_sv_GW at 900 eV": 11.64}, "error_in_%": {"Ni and Hg at 400 eV": -4.7, "Ni_pv and Hg at 400 eV": 6.4, "Ni_sv_GW and Hg_sv_GW at 900 eV": 1.6}}, {"distance_Å": 1.8, "all_electrons_eV": 3.854, "VASP_eV": {"Ni and Hg at 400 eV": 4.022, "Ni_pv and Hg at 400 eV": 4.267, "Ni_sv_GW and Hg_sv_GW at 900 eV": 3.937}, "error_in_%": {"Ni and Hg at 400 eV": 4.4, "Ni_pv and Hg at 400 eV": 10.7, "Ni_sv_GW and Hg_sv_GW at 900 eV": 2.2}}, {"distance_Å": 2.0, "all_electrons_eV": 0.768, "VASP_eV": {"Ni and Hg at 400 eV": 0.932, "Ni_pv and Hg at 400 eV": 0.952, "Ni_sv_GW and Hg_sv_GW at 900 eV": 0.812}}, {"distance_Å": 2.2, "all_electrons_eV": -0.372, "VASP_eV": {"Ni and Hg at 400 eV": -0.278, "Ni_pv and Hg at 400 eV": -0.284, "Ni_sv_GW and Hg_sv_GW at 900 eV": -0.337}}, {"distance_Å": 2.4, "all_electrons_eV": -0.698, "VASP_eV": {"Ni and Hg at 400 eV": -0.641, "Ni_pv and Hg at 400 eV": -0.645, "Ni_sv_GW and Hg_sv_GW at 900 eV": -0.667}}]}, "notes_on_the_results": {"doubts": ["The free Ni atom was run several times, for different pairs, and ended in determinants within 0.001 eV of each other, which differ in how its open shell is filled. Their highest filled levels run from -5.02 to -4.99 eV, so that level is unsure by 0.6%.", "At 1.8 Å a coupled-cluster amplitude is over 0.25, so one determinant describes the pair poorly, and MP2 and CCSD(T) are less sure there.", "At 2.2 Å MP2 is over 1.5 eV and over 10% from CCSD(T), so its second order isn't enough there."]}, "run_times": ["a free atom's levels in PySCF, in r²SCAN and then Hartree–Fock, to choose its frozen core, 2 runs (1 atoms): 8 to 14 s each on 16 vCPUs (AMD EPYC).", "all-electron runs of a free atom in PySCF: a search of its configurations in r²SCAN, and then LDA, PBE0, ωB97M-V, Hartree–Fock, MP2 and CCSD(T), 2 runs (1 atoms): 48 to 80 s each on 16 vCPUs (AMD EPYC, Intel Xeon).", "all-electron runs of the pair at each distance in PySCF: a search of its configurations in r²SCAN, and then LDA, PBE0, ωB97M-V, Hartree–Fock, MP2 and CCSD(T) (2 atoms): 8,457 s on 32 vCPUs (AMD EPYC).", "a search of the pair's configurations, in all-electron Hartree–Fock in PySCF (2 atoms): 3,505 s on 32 vCPUs (Intel Xeon).", "all-electron runs of a free atom in PySCF, from each high-spin filling of its s and d orbitals: r²SCAN, LDA, PBE0, ωB97M-V, Hartree–Fock, MP2 and CCSD(T) (1 atoms): 100 s on 16 vCPUs (AMD EPYC).", "all-electron r²SCAN single points without spin in PySCF, of the pair and its atoms (2 atoms): 425 s on 16 vCPUs (AMD EPYC)."]}